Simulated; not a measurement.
{"material": "Sr(111) on SrF₂(110) (fluorite structure)", "family": "metal films on oxides and halides", "design": {"metal": "Sr(111)", "substrate": "SrF2(110)"}, "interface": "Sr(111) on SrF₂(110) (fluorite structure)", "metal_structure": "fcc", "model": "A clean film on a clean face, at 0 K. It is strained to a common cell with at least six of its atoms to a layer, and never to a smaller one or a multiple of that, even where the two lattices match, so it usually meets the face at many different sites. The work of adhesion is the work to part them, or twice the metal's surface energy if that is less. The contact angle follows from it by the Young–Dupré equation.", "method": "r²SCAN+rVV10 with PAW at 450 eV, in the DFT code. The learned potential PET-MAD searched for the face's reconstruction and the film's placing, and DFT relaxed the lowest that it found, with the ceramic's lower half held and the film's outer layers rigid. There is no dipole correction. Each material's crystal and surface energy, and an insulator's band edges, were calculated once beforehand, and aren't among this design's timed runs.", "check_against_measurements": {"summary": "The work of adhesion was compared with published wetting, mostly read at second hand (Harding 1970, Ogino 1973, Li 1992, Gladkikh 2015, and others). Nearly all is of liquid drops, whose works were divided by 0.78, the median ratio of the liquids' measured tensions to the calculated surface energies. On 46 pairs, changes were 0.73 J/m² off, against 0.84 for predicting none, but changes of substrate alone were no better than predicting none, and Fe, Co and Ni on silica came out about 1 J/m² too low. So the least change is supported only for a change of metal. A single contact angle, fitted to all pairs, does better, at 0.60. Pairs that reacted in the laboratory were left out, though some are allowed here, such as Ti on MgO. The angle was not scored, and the height and the barrier are unchecked. Three pairs that were found later, on Y₂O₃ and BaTiO₃, were missed by 0.4 to 0.6 J/m², and leave those figures nearly as they are. Only 16 of the listed crystals were compared, so the rest are unchecked, as are films of Sb, Bi and compounds.", "properties": {"work of adhesion": {"bar": "missed, with an error in a change of 0.73 J/m² where at most 0.45 was allowed, and 73% of signs right where 80% were needed", "least_change_taken_as_resolved": "0.8 J/m²"}}, "failed": {"a work of adhesion's change between two substrates": "an error in a change of 0.68 J/m², against a bar of 0.45 and 0.60 for predicting no change"}}, "known_limit": "The work to part is the strained film's, while the metal's surface energy is the unstrained one. The contact angle, the cap on the work of adhesion and any interface energy therefore mix the two, and may be biased where the strain changes the film's area by over 5%, as it does in this cell. The size of that bias wasn't calculated.", "warnings": ["To fit the cell, the film is strained by over 7% in one direction, far more than a thick film would hold. The work to part is that strained film's, while the metal's surface energy, which sets the contact angle and caps the work of adhesion, is the unstrained one."], "caution": "Some of these results are doubtful; see the notes after them.", "work_of_adhesion_J_per_m2": 0.61, "work_to_part_J_per_m2": 0.61, "work_to_part_before_sides_relax_J_per_m2": 0.83, "work_to_part_by_PET_MAD_J_per_m2": 0.64, "given_back_as_sides_relax_J_per_m2": {"film": 0.16, "ceramic": 0.06}, "contact_angle_degrees": 65, "metal_surface_energy_J_per_m2": 0.43, "ceramic_surface_energy_mean_of_both_faces_J_per_m2": 0.75, "first_layer_above_highest_ceramic_atom_angstrom": 2.28, "first_layer_to_nearest_ceramic_atom": {"Sr–F": {"least_angstrom": 2.48, "mean_angstrom": 2.58, "film_atoms": 8, "film_atoms_near_the_least": 8, "near_means_within_angstrom": 0.35}, "Sr–Sr": {"least_angstrom": 3.67, "mean_angstrom": 3.86, "film_atoms": 8, "film_atoms_near_the_least": 6, "near_means_within_angstrom": 0.35}}, "in_the_top_angstrom_of_a_cell_of_the_bare_face": "2 F and 1 Sr", "area_angstrom2": 140.9, "film_principal_strains": [0.0971, 0.0078], "angle_as_laid_between_film_shortest_in_plane_bond_and_face_shortest_repeat_degrees": 27.9, "k_mesh": [3, 2, 1], "electron_barrier_with_HSE06_edges_eV": 1.15, "ceramic_HSE06_gap_on_its_mesh_eV": 9.11, "barrier_range_over_the_middle_atoms_eV": 0.28, "barrier_definition": "The bulk's HSE06 conduction edge, lined up on the electrostatic potential at the slab's middle atoms, less the slab's r²SCAN+rVV10 Fermi level. The range is the span of those atoms' line-ups. That span is between single sites of a thin, relaxed slab, and isn't the mean's error. In 173 test designs the innermost atoms alone moved the mean by at most about 0.25 eV.", "bulk_HSE06_and_r2SCAN_edges_seconds_on_16_CPUs": 8, "structure_relaxed_by_PET_MAD": {"cell_angstrom": [[8.151, 0.0, 0.0], [0.0, 17.29, 0.0], [0.0, 0.0, 32.1]], "elements": ["F", "F", "F", "F", "F", "F", "Sr", "Sr", "Sr", "Sr", "Sr", "Sr", "F", "F", "F", "F", "F", "F", "F", "F", "F", "F", "F", "F", "Sr", "Sr", "Sr", "Sr", "Sr", "Sr", "F", "F", "F", "F", "F", "F", "F", "F", "F", "F", "F", "F", "Sr", "Sr", "Sr", "Sr", "Sr", "Sr", "F", "F", "F", "F", "F", "F", "F", "F", "F", "F", "F", "F", "Sr", "Sr", "Sr", "Sr", "Sr", "Sr", "F", "F", "F", "F", "F", "F", "F", "F", "F", "F", "F", "F", "Sr", "Sr", "Sr", "Sr", "Sr", "Sr", "F", "F", "F", "F", "F", "F", "Sr", "Sr", "Sr", "Sr", "Sr", "Sr", "Sr", "Sr", "Sr", "Sr", "Sr", "Sr", "Sr", "Sr", "Sr", "Sr", "Sr", "Sr", "Sr", "Sr", "Sr", "Sr", "Sr", "Sr", "Sr", "Sr", "Sr", "Sr", "Sr", "Sr", "Sr", "Sr"], "positions_angstrom": [[2.038, 4.409, 5.5], [2.038, 10.173, 5.5], [2.038, 15.936, 5.5], [6.113, 4.409, 5.5], [6.113, 10.173, 5.5], [6.113, 15.936, 5.5], [8.15, 0.003, 5.627], [8.15, 5.767, 5.627], [8.15, 11.53, 5.627], [4.075, 0.003, 5.627], [4.075, 5.767, 5.627], [4.075, 11.53, 5.627], [2.038, 1.361, 5.502], [2.038, 7.124, 5.502], [2.038, 12.887, 5.502], [6.114, 1.361, 5.502], [6.114, 7.124, 5.502], [6.114, 12.887, 5.502], [8.15, 1.444, 7.546], [8.15, 7.207, 7.546], [8.15, 12.97, 7.546], [4.075, 1.444, 7.546], [4.075, 7.207, 7.546], [4.075, 12.97, 7.546], [2.035, 2.885, 7.472], [2.035, 8.648, 7.472], [2.035, 14.411, 7.472], [6.11, 2.885, 7.472], [6.11, 8.648, 7.472], [6.11, 14.411, 7.472], [8.15, 4.322, 7.543], [8.15, 10.085, 7.543], [8.15, 15.848, 7.543], [4.075, 4.322, 7.543], [4.075, 10.085, 7.543], [4.075, 15.848, 7.543], [2.038, 4.322, 9.581], [2.038, 10.086, 9.581], [2.038, 15.849, 9.581], [6.113, 4.322, 9.581], [6.113, 10.086, 9.581], [6.113, 15.849, 9.581], [0.0, 0.0, 9.581], [0.0, 5.763, 9.581], [0.0, 11.527, 9.581], [4.075, 0.0, 9.581], [4.075, 5.763, 9.581], [4.075, 11.527, 9.581], [2.038, 1.441, 9.581], [2.038, 7.204, 9.581], [2.038, 12.967, 9.581], [6.113, 1.441, 9.581], [6.113, 7.204, 9.581], [6.113, 12.967, 9.581], [-0.036, 1.448, 11.704], [0.024, 7.221, 11.666], [-0.003, 12.97, 11.658], [4.119, 1.445, 11.716], [4.06, 7.225, 11.666], [4.073, 12.976, 11.648], [2.042, 2.867, 11.578], [2.038, 8.639, 11.551], [2.034, 14.404, 11.555], [6.114, 2.886, 11.552], [6.118, 8.659, 11.578], [6.109, 14.412, 11.556], [-0.017, 4.3, 11.668], [0.043, 10.08, 11.718], [-0.004, 15.839, 11.649], [4.099, 4.304, 11.668], [4.036, 10.078, 11.706], [4.072, 15.845, 11.659], [2.05, 4.266, 13.798], [2.052, 10.304, 14.208], [2.03, 15.852, 13.766], [6.118, 4.422, 14.011], [6.114, 10.096, 13.814], [6.103, 15.748, 13.813], [8.147, 17.231, 13.591], [8.157, 5.759, 13.568], [8.15, 11.583, 13.617], [4.074, 17.234, 13.616], [4.082, 5.769, 13.568], [4.07, 11.586, 13.592], [2.038, 1.427, 13.812], [2.039, 7.106, 14.007], [2.024, 13.068, 13.807], [6.123, 1.224, 14.199], [6.124, 7.258, 13.795], [6.103, 12.962, 13.764], [10.176, 6.875, 16.549], [6.103, 4.645, 16.552], [10.275, 10.663, 16.668], [6.141, 8.714, 15.885], [10.099, 14.631, 15.878], [6.02, 14.182, 15.874], [10.216, 20.098, 15.884], [6.193, 18.143, 16.66], [4.564, 6.964, 19.687], [8.641, 4.581, 19.698], [4.743, 11.245, 19.608], [8.539, 8.927, 19.788], [4.548, 15.508, 19.599], [8.628, 13.294, 19.604], [4.46, 19.889, 19.781], [8.819, 17.573, 19.597], [7.1, 6.83, 23.098], [3.024, 4.668, 23.098], [7.1, 11.152, 23.098], [3.024, 8.991, 23.098], [7.1, 15.475, 23.098], [3.024, 13.313, 23.098], [7.1, 19.797, 23.098], [3.024, 17.636, 23.098], [9.816, 6.83, 26.6], [5.741, 4.668, 26.6], [9.816, 11.152, 26.6], [5.741, 8.991, 26.6], [9.816, 15.475, 26.6], [5.741, 13.313, 26.6], [9.816, 19.797, 26.6], [5.741, 17.636, 26.6]]}, "structure_relaxed_by_DFT": {"cell_angstrom": [[8.151, 0.0, 0.0], [0.0, 17.29, 0.0], [0.0, 0.0, 32.1]], "elements": ["F", "F", "F", "F", "F", "F", "Sr", "Sr", "Sr", "Sr", "Sr", "Sr", "F", "F", "F", "F", "F", "F", "F", "F", "F", "F", "F", "F", "Sr", "Sr", "Sr", "Sr", "Sr", "Sr", "F", "F", "F", "F", "F", "F", "F", "F", "F", "F", "F", "F", "Sr", "Sr", "Sr", "Sr", "Sr", "Sr", "F", "F", "F", "F", "F", "F", "F", "F", "F", "F", "F", "F", "Sr", "Sr", "Sr", "Sr", "Sr", "Sr", "F", "F", "F", "F", "F", "F", "F", "F", "F", "F", "F", "F", "Sr", "Sr", "Sr", "Sr", "Sr", "Sr", "F", "F", "F", "F", "F", "F", "Sr", "Sr", "Sr", "Sr", "Sr", "Sr", "Sr", "Sr", "Sr", "Sr", "Sr", "Sr", "Sr", "Sr", "Sr", "Sr", "Sr", "Sr", "Sr", "Sr", "Sr", "Sr", "Sr", "Sr", "Sr", "Sr", "Sr", "Sr", "Sr", "Sr", "Sr", "Sr"], "positions_angstrom": [[2.038, 4.409, 5.5], [2.038, 10.173, 5.5], [2.038, 15.936, 5.5], [6.113, 4.409, 5.5], [6.113, 10.173, 5.5], [6.113, 15.936, 5.5], [8.15, 0.003, 5.627], [8.15, 5.767, 5.627], [8.15, 11.53, 5.627], [4.075, 0.003, 5.627], [4.075, 5.767, 5.627], [4.075, 11.53, 5.627], [2.038, 1.361, 5.502], [2.038, 7.124, 5.502], [2.038, 12.887, 5.502], [6.114, 1.361, 5.502], [6.114, 7.124, 5.502], [6.114, 12.887, 5.502], [8.15, 1.444, 7.546], [8.15, 7.207, 7.546], [8.15, 12.97, 7.546], [4.075, 1.444, 7.546], [4.075, 7.207, 7.546], [4.075, 12.97, 7.546], [2.035, 2.885, 7.472], [2.035, 8.648, 7.472], [2.035, 14.411, 7.472], [6.11, 2.885, 7.472], [6.11, 8.648, 7.472], [6.11, 14.411, 7.472], [8.15, 4.322, 7.543], [8.15, 10.085, 7.543], [8.15, 15.848, 7.543], [4.075, 4.322, 7.543], [4.075, 10.085, 7.543], [4.075, 15.848, 7.543], [2.038, 4.322, 9.581], [2.038, 10.086, 9.581], [2.038, 15.849, 9.581], [6.113, 4.322, 9.581], [6.113, 10.086, 9.581], [6.113, 15.849, 9.581], [0.0, 0.0, 9.581], [0.0, 5.763, 9.581], [0.0, 11.527, 9.581], [4.075, 0.0, 9.581], [4.075, 5.763, 9.581], [4.075, 11.527, 9.581], [2.038, 1.441, 9.581], [2.038, 7.204, 9.581], [2.038, 12.967, 9.581], [6.113, 1.441, 9.581], [6.113, 7.204, 9.581], [6.113, 12.967, 9.581], [-0.015, 1.427, 11.643], [0.019, 7.229, 11.606], [0.009, 12.978, 11.598], [4.101, 1.427, 11.639], [4.062, 7.235, 11.605], [4.091, 12.979, 11.597], [2.043, 2.864, 11.616], [2.04, 8.665, 11.711], [2.05, 14.4, 11.598], [6.116, 2.862, 11.711], [6.119, 8.663, 11.616], [6.125, 14.417, 11.598], [-0.013, 4.293, 11.605], [0.025, 10.101, 11.639], [0.015, 15.839, 11.597], [4.094, 4.299, 11.605], [4.061, 10.1, 11.642], [4.085, 15.84, 11.598], [2.047, 4.271, 13.673], [2.051, 10.244, 13.857], [2.062, 15.835, 13.653], [6.104, 4.423, 13.78], [6.131, 10.109, 13.677], [6.145, 15.777, 13.7], [8.189, 17.23, 13.586], [8.148, 5.754, 13.532], [8.154, 11.587, 13.581], [4.08, 17.231, 13.582], [4.072, 5.774, 13.532], [4.114, 11.588, 13.585], [2.056, 1.418, 13.676], [2.029, 7.104, 13.784], [2.07, 13.041, 13.699], [6.127, 1.285, 13.86], [6.122, 7.256, 13.674], [6.136, 12.983, 13.654], [10.147, 6.825, 16.467], [6.071, 4.7, 16.46], [10.182, 10.564, 16.468], [6.108, 8.759, 15.802], [10.282, 14.621, 15.811], [6.205, 14.197, 15.812], [10.183, 20.059, 15.8], [6.109, 18.26, 16.472], [4.482, 7.006, 19.547], [8.536, 4.478, 19.526], [4.676, 11.291, 19.321], [8.452, 8.865, 19.628], [4.516, 15.563, 19.419], [8.591, 13.246, 19.419], [4.367, 19.94, 19.625], [8.75, 17.513, 19.322], [7.061, 6.835, 22.94], [2.986, 4.674, 22.94], [7.061, 11.158, 22.94], [2.986, 8.996, 22.94], [7.061, 15.48, 22.94], [2.986, 13.319, 22.94], [7.061, 19.803, 22.94], [2.986, 17.642, 22.94], [9.778, 6.835, 26.442], [5.702, 4.674, 26.442], [9.778, 11.158, 26.442], [5.702, 8.997, 26.442], [9.778, 15.48, 26.442], [5.702, 13.319, 26.442], [9.778, 19.803, 26.442], [5.702, 17.642, 26.442]]}, "notes_on_the_results": {"warnings": ["The first layer's atoms have moved sideways against one another by 0.5 Å in rms, so that layer has turned or rearranged under the rest of the film, and the results are for that structure. In PET-MAD this placing takes 0.64 J/m² to part, against a median of 0.64 for all 16.", "The ceramic's top, from which the height is taken, is at its highest F, and 0.20 Å above the bare face's. Of the atoms in its outer 1 Å, 4 of 12 F have risen by 0.12 to 0.21 Å. The rest have kept their heights within 0.1 Å."]}, "run_times": ["search of a film's placings with PET-MAD (122 atoms): 202 s on 16 vCPUs (AMD EPYC).", "r²SCAN+rVV10 relaxation of a slab, 5 runs (32 to 122 atoms): 45 to 852 s each on 16 vCPUs (AMD EPYC, Intel Xeon).", "r²SCAN+rVV10 levels of a slab (122 atoms): 87 s on 16 vCPUs (Intel Xeon)."]}